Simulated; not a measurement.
{"formula": "SrMgAgZn", "space_group": "R3m", "property": "Bader charges", "method": {"name": "r²SCAN, with Bader's analysis of the density", "program": "our DFT code", "known_error": "In our tests on over 100 crystals, our DFT code's and VASP's mean charges of an element differed by 0.01 e in the median, and by about 0.3 e at most, in perchlorates, where our DFT code's match a calculation with all the electrons."}, "notes": ["A Bader charge is not an oxidation state: in a salt it's usually smaller, and in an alloy it also counts how the atoms share the space.", "Our own script averages the atoms' charges, and gives any maximum of the density on a bond between two like atoms of a non-metal or metalloid to those atoms.", "Electrons between the atoms, as in an electride, count as an atom's unless the density has a maximum there."], "values": {"mean_charges_e": {"Sr": 1.35, "Mg": 1.37, "Ag": -1.6, "Zn": -1.12}, "mean_basin_volumes_Å3": {"Sr": 23.2, "Mg": 9.8, "Ag": 37.8, "Zn": 33.1}}, "structure": {"cell": {"a": 4.697, "c": 16.311}, "sites": [["Sr", "3a", 0, 0, 0], ["Mg", "3a", 0, 0, 0.4975], ["Ag", "3a", 0, 0, 0.8062], ["Zn", "3a", 0, 0, 0.1959]], "relaxed_in": "r²SCAN", "starting_structure": "a calculated one from the Alexandria database"}, "ground_state": {"method": "r²SCAN", "program": "our DFT code", "energy_above_hull_meV_per_atom": 41, "magnetic_order": "none"}, "run_times": {"this_property": ["Our DFT code, r²SCAN single point with Bader charges (4 atoms, 1,960 k-points): 19 s on 4 vCPUs (AMD EPYC)."]}}